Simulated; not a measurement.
{"formula": "Mg2CrO4", "space_group": "C2/c", "property": "effective masses", "method": {"name": "r²SCAN+U without spin–orbit coupling or phonons, as the bare bands' conductivity masses, averaged over each edge's carriers at 300 K", "program": "The DFT code and BoltzTraP2 26.3.1"}, "notes": ["A carrier's mass is the harmonic mean over directions.", "The distance to the next band is the least at one k-point, among the states within 0.1 eV of the edge.", "A density-of-states mass is that of one band with both spins which would hold as many carriers.", "The moments are held in their order, which a real crystal may have lost at 300 K. Another order, even of nearly the same energy, can halve or double a heavy mass.", "These masses can depend strongly on the U, and with the same U two codes differed by a quarter in one of our tests. Real carriers in such a crystal may hop as small polarons, which are left out.", "Coordinates of k are in the reciprocal axes of the conventional cell.", "The remaining notes are on the crystal's structure and ground state.", "r²SCAN+U can choose the wrong magnetic order, or give one to a crystal that really has none.", "With a U, an order of the d orbitals can distort a crystal far more than it really does."], "caution": "Some of these results are doubtful; see the notes after them.", "structure": {"cell": {"a": 8.276, "b": 8.337, "c": 5.885, "beta": 134.48}, "sites": [["Mg", "4a", 0, 0, 0], ["Mg", "4e", 0, 0.3857, 0.25], ["Cr", "4c", 0.25, 0.25, 0], ["O", "8f", 0.0038, 0.2485, 0.9756], ["O", "8f", 0.2365, 0.0259, 0.9825]], "relaxed_in": "r²SCAN+U (U = 1 eV on Cr)", "starting_structure": "a calculated one from the Alexandria database"}, "values": {"electron_mass_mₑ": 2.8, "electron_masses_by_direction_mₑ": {"along a": 2.2, "along b": 2.4, "normal to the ab plane": 5.2}, "electron_density_of_states_mass_mₑ": 2.7, "effective_density_of_conduction_states_at_300_K_per_cm3": 1.1e+20, "conduction_bottom_at": "near k = (0.17, 0, −0.58)", "distance_to_the_next_conduction_band_of_its_spin_eV": 0.0, "distance_to_the_conduction_bottom_of_the_other_spin_eV": 1.62, "hole_mass_mₑ": 4.0, "hole_masses_by_direction_mₑ": {"at 11° from the normal to the bc plane": 1.7, "along b": 11, "at 11° from c": 15}, "hole_density_of_states_mass_mₑ": 4.3, "effective_density_of_valence_states_at_300_K_per_cm3": 2.3e+20, "valence_top_at": "zone-boundary point k = (0, 1, 0)", "distance_to_the_next_valence_band_of_its_spin_eV": 0.1, "distance_to_the_valence_top_of_the_other_spin_eV": 0.91}, "ground_state": {"method": "r²SCAN+U", "program": "dft", "energy_above_hull_meV_per_atom": 55, "magnetic_order": "ferromagnetic"}, "notes_on_the_results": {"notes": ["HSE06 puts the valence top near k = (0, 0.5, 0), so the holes' masses may differ from these.", "The gap of these bands, 0.65 eV, is well under HSE06's, 2.39, but HSE06 can overstate the gaps of such compounds, so either may be the nearer.", "The remaining notes are on the crystal's structure and ground state.", "The crystal's structure is within 0.1 Å of space group Imma.", "The crystal's relaxation began in space group Imma with 14 atoms in the primitive cell, and didn't keep that symmetry.", "In our tests on oxides of tetravalent or pentavalent Cr, so narrow a gap in r²SCAN with a U was typically a quarter of HSE06's. So it may be several times too narrow, though the only one that we could set against measurement was too wide."], "on_the_method": {"known_error": "We have no test on magnets or on bands as narrow as its holes', whose masses depend strongly on the functional and the U, and whose real carriers often hop as small polarons."}}, "run_times": {"this_property": ["r²SCAN+U single point with band energies, 6 runs (14 atoms, 384 k-points, spin-polarised): from 18 s (bands at 1 k-point) to 35 s (bands at 248 k-points) on 16 vCPUs (AMD EPYC), summing to 2.8 min.", "BoltzTraP2, band interpolation and Boltzmann transport (14 atoms, 6 bands, 598 irreducible k-points): 9 s on 4 vCPUs (AMD EPYC).", "Together these used 45 vCPU-minutes."]}}